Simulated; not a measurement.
{"formula": "Y4Zr3O12", "space_group": "P-1", "property": "quasiparticle band gap", "method": {"name": "G₀W₀ from r²SCAN, without phonons or spin–orbit coupling, but for the values that name the coupling", "program": "dft", "known_error": "In our tests on 47 oxides of early transition metals, G₀W₀ from r²SCAN was nearly always too wide: by 0.3 eV on average against ten band gaps, and by 1.2 against 37 edges of absorption. With Ti, V or Cr that is probably partly because our basis is incomplete."}, "notes": ["For the gap with spin–orbit coupling, each band edge is moved as the coupling moves it in r²SCAN.", "Excitons absorb light below this gap: by some tens of meV in a covalent semiconductor, by up to several tenths of an eV in an oxide, and by 1 to 4 eV where molecular ions or separate groups, such as NO₂⁻ or VO₄³⁻, hold them.", "The DFT code gives the quasiparticle levels, and our own scripts extrapolate them in plane waves and k-points and interpolate them onto a denser mesh of k-points.", "Coordinates of k are in the reciprocal axes of the conventional cell."], "values": {"band_gap_eV": 6.39, "gap_type": "indirect, but nearly direct", "valence_top_at": "near k = (0.09, 0.33, −0.27)", "conduction_bottom_at": "zone-boundary point k = (0.5, 0, 0)", "least_direct_gap_eV": 6.47, "least_direct_gap_at": "zone-boundary point k = (0.5, 0, 0)", "numerical_error_eV": 0.09, "quasiparticle_weight_at_valence_top": 0.77, "quasiparticle_weight_at_conduction_bottom": 0.82, "gap_between_the_same_states_in_r²SCAN_eV": 4.71, "gap_between_the_same_states_with_bare_exchange_eV": 15.1, "band_gap_with_spin_orbit_eV": 6.39, "least_direct_gap_with_spin_orbit_eV": 6.47}, "structure": {"cell": {"a": 6.318, "b": 6.37, "c": 6.552, "alpha": 99.88, "beta": 98.48, "gamma": 99.61}, "sites": [["Y", "2i", 0.3027, 0.1345, 0.6097], ["Y", "2i", 0.3871, 0.6996, 0.8659], ["Zr", "1a", 0, 0, 0], ["Zr", "2i", 0.1518, 0.6025, 0.3301], ["O", "2i", 0.0224, 0.6788, 0.8823], ["O", "2i", 0.0787, 0.9126, 0.3046], ["O", "2i", 0.1716, 0.4303, 0.5746], ["O", "2i", 0.3138, 0.0662, 0.9406], ["O", "2i", 0.4114, 0.8115, 0.5657], ["O", "2i", 0.4137, 0.5837, 0.1795]], "relaxed_in": "r²SCAN", "starting_structure": "a calculated one from the Materials Project"}, "ground_state": {"method": "r²SCAN", "program": "dft", "energy_above_hull_meV_per_atom": 0, "band_gap_eV": 4.71, "magnetic_order": "none"}, "notes_on_the_results": {"notes": ["On 32 k-points, with the screening and the empty bands cut off at 100 eV, G₀W₀'s gap is an unconverged 6.00 eV. Extrapolating the mesh, from 12 and 32 points, changes that by −0.01 eV. Extrapolating the basis, by runs with harder PAW files and cutoffs of up to 260 eV on a coarser mesh, and by a remainder that is fitted to higher cutoffs in small cells, changes it by +0.40 eV. An edge lies between the mesh's points, where the correction is interpolated. The numerical error is about ±0.09 eV, mostly from the basis.", "Spin–orbit coupling changes r²SCAN's gap by under 0.02 eV."]}, "run_times": {"this_property": ["G₀W₀@r²SCAN quasiparticle energies with their ground state, 3 runs (19 atoms): from 20 s (12 k-points, 648 bands, 100 eV screening cutoff) to 91 s (32 k-points, 648 bands, 100 eV screening cutoff) on 16 vCPUs (AMD EPYC), summing to 2.7 min.", "G₀W₀@r²SCAN quasiparticle energies with their ground state, 3 runs (19 atoms, 2 k-points): from 16 s (648 bands, 100 eV screening cutoff) to 48 s (1,288 bands, 165 eV screening cutoff) on 4 vCPUs (AMD EPYC), summing to 93 s.", "r²SCAN single point with band energies (19 atoms, 48 k-points, bands at 17 k-points): 9 s on 16 vCPUs (AMD EPYC).", "r²SCAN single point with band energies (19 atoms, 48 k-points, bands at 2 k-points): 14 s on 4 vCPUs (AMD EPYC).", "r²SCAN+SOC single point with band energies (19 atoms, 48 k-points, with a search for the band edges over many further k-points): 42 s on 16 vCPUs (AMD EPYC).", "Together these used 63 vCPU-minutes."]}}